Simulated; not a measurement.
{"formula": "CaSnO3", "space_group": "Pnma", "property": "large polarons", "method": {"name": "r²SCAN, by Fröhlich's model and Feynman's solution of it, from the band masses, the Born charges and the vibrations at Γ", "program": "dft", "known_error": "In our tests on six simple semiconductors and halides, the electrons' coupling lay within 20% of the value that follows from measurements in five (listed by Devreese, arXiv:cond-mat/0004497) and was half of it in CuCl (whose measured phonon we took from memory), and holes, edges of d or f bands and compounds of Pb, Bi or Po weren't tested."}, "notes": ["Spin–orbit coupling is left out. Where the edge is made of the p, d or f levels of Sn, it can change a mass severalfold, and the other values change with the mass.", "Masses are in electron masses, at the polar phonons' energy from each band edge, and α is the Fröhlich coupling. The model leaves out short-range forces, which can trap a carrier whatever its α.", "Here k is in the reciprocal vectors of the cell that is given.", "The remaining notes are on the crystal's structure and ground state.", "The gap in r²SCAN is typically 20 to 30% too narrow, by our tests."], "structure": {"cell": {"a": 5.684, "b": 7.894, "c": 5.513}, "sites": [["Ca", "4c", 0.0533, 0.25, 0.4859], ["Sn", "4a", 0, 0, 0], ["O", "4c", 0.4615, 0.25, 0.6034], ["O", "8d", 0.2012, 0.5542, 0.6978]], "relaxed_in": "r²SCAN", "starting_structure": "a measured one from the Crystallography Open Database"}, "values": {"electron_frohlich_coupling": 1.85, "electron_polaron_binding_meV": 120, "electron_polaron_mass_m_e": 0.59, "hole_frohlich_coupling": 5.57, "hole_polaron_binding_meV": null, "hole_polaron_mass_m_e": null, "mean_longitudinal_polar_phonon_meV": 63}, "ground_state": {"method": "r²SCAN", "program": "dft", "energy_above_hull_meV_per_atom": 0, "magnetic_order": "none"}, "notes_on_the_results": {"notes": ["ε∞ is 3.94 and ε₀ is 16.3, and 1/ε∞ − 1/ε₀, as a mean over directions, is 0.192. The longitudinal polar modes that screen most lie between 33 and 90 meV.", "Electrons, at Γ: the conductivity mass is 0.41, and α uses ⟨√m⟩² = 0.41. Summed over the polar modes, α is 1.85, and with a mean phonon of 63 meV the length √(ħ/2mω) is 12.1 Å. The polaron is bound by 120 meV, and its mass is 0.59.", "Holes, at the zone-boundary point k = (0.5, 0, 0.5): the conductivity mass is 3.5, and α uses ⟨√m⟩² = 3.7, over 2 bands. Summed over the polar modes, α is 5.57, and with a mean phonon of 63 meV the length √(ħ/2mω) is 4.0 Å. The polaron is bound by 388 meV, and its mass is 21. The bands' mixing, which is left out, would make the polaron heavier. The polaron's binding and mass count as no value, since so strongly coupled a carrier may well trap itself and hop, which a large polaron's model doesn't describe. Another valley, 0.10 eV further from the gap, is left out."]}, "run_times": {"this_property": ["r²SCAN DFPT Γ-point phonons, permittivity and Born charges with their ground state (20 atoms, 36 k-points, 144-point k-mesh for the field's response in a reduced basis): 4.4 min on 16 vCPUs (AMD EPYC).", "r²SCAN single point with band energies, 2 runs (20 atoms, 36 k-points, bands at 56 k-points): 5 to 7 s each on 16 vCPUs (AMD EPYC).", "r²SCAN single point with band energies, 3 runs (20 atoms, 36 k-points): from 11 s (bands at 18 k-points) to 13 s (bands at 14 k-points) on 4 vCPUs (AMD EPYC), summing to 35 s.", "Together these used 76 vCPU-minutes."]}}